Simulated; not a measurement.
{"material": "amorphous Y₀.₆Be₀.₄O₁.₃ on GaN", "family": "amorphous insulators on GaN and silicon carbide", "design": {"channel": "GaN", "host": "Y", "guest": "Be", "share": 0.4, "nitrogen": 0}, "what": "one periodic stack of amorphous Y₀.₆Be₀.₄O₁.₃ and GaN(0001), with two interfaces", "formula": "Be20Ga120Y30H18N120O74", "method": "Quenched from the melt with the learned potential PET-MAD, and partly relaxed in r²SCAN with the channel's inner planes held. The barriers use this stack's line-up, HSE06 edges for the channel, and dielectric-dependent PBE0 edges for the vibrating glass. The channel is two mirrored halves, whose backs are capped with hydrogen and face each other across a gap.", "check_against_measurements": {"summary": "Barriers for holes were compared with 18 photoemission values from three groups, mostly of simple oxides on GaN. A change of insulator within one group's values was 0.63 eV off, against 1.03 eV for predicting no change, but among the metal oxides alone it was hardly better than predicting no change. Barriers for electrons failed the same check (1.6 eV off, no better than no change), and oxynitrides, the interface's own dipole and the other properties are unchecked.", "properties": {"barrier for holes": {"bar": "missed, with an error in a change of 0.63 eV, where 0.5 was allowed and predicting no change gives 1.03", "least_change_taken_as_resolved": "0.65 eV"}}, "failed": {"barrier for electrons": "an error in a change of 1.63 eV, against a bar of 0.50 and 1.60 for predicting no change"}}, "known_limit": "Against 12 measured cases on GaN and SiC, ten of this method's conduction edges were within about 0.8 eV, as often high as low. MgO's was about 3 eV too low, and that of an oxide of Al and Ti 1.5 eV too high. So a change in the barrier for electrons between insulators was no better than predicting none.", "caveats": ["By our own rule, a cell is partly crystallised if its cations' strongest Bragg peak is over half a perfect crystal's. Glassy ones have 0.15 to 0.4 of it, and some lie between.", "The hybrid's gaps of these glasses can miss those of real films by about 2 eV either way. Silica's is 9.9 eV against a measured 8.9 (Afanas'ev and Stesmans, 2000), and MgO's barriers on GaN are 2.3 eV for holes and 0.1 for electrons, against a measured 1.2 and 2.8 (Supardan and colleagues, 2019)."], "quench_ps": 13.8, "partly_crystallised": false, "strongest_bragg_peak_of_the_cations": 0.207, "barriers_ev": {"electrons": 1.829, "holes": 1.363}, "r2scan_gap_at_one_k_point_ev": 2.343, "largest_force_left_ev_angstrom": 0.031, "structure_from_learned_potential": {"lattice_angstrom": [[9.567, 5.524, 0.0], [-9.567, 5.524, 0.0], [0.0, 0.0, 45.475]], "sites_fractional": [["Ga", 0.9974, 0.4999, 0.618], ["Ga", 0.1629, 0.8285, 0.6139], ["Ga", 0.0035, 0.9961, 0.6193], ["Ga", 0.1699, 0.3304, 0.6172], ["Ga", 0.3326, 0.6621, 0.6164], ["Ga", 0.3325, 0.1601, 0.6128], ["Ga", 0.4933, 0.492, 0.6153], ["Ga", 0.6661, 0.8339, 0.6168], ["Ga", 0.4957, 0.9941, 0.6187], ["Ga", 0.6651, 0.3299, 0.62], ["Ga", 0.8286, 0.6634, 0.6159], ["Ga", 0.8392, 0.164, 0.6183], ["N", 0.1644, 0.6616, 0.6025], ["N", 0.3334, 0.9943, 0.6011], ["N", 0.1641, 0.163, 0.6023], ["N", 0.3296, 0.4959, 0.6017], ["N", 0.4995, 0.8315, 0.603], ["N", 0.502, 0.3284, 0.6021], ["N", 0.6606, 0.6638, 0.6033], ["N", 0.8384, 0.999, 0.6037], ["N", 0.6691, 0.163, 0.6058], ["N", 0.8286, 0.4943, 0.603], ["N", 0.995, 0.8303, 0.6022], ["N", 0.002, 0.3333, 0.6047], ["Ga", 0.1661, 0.6654, 0.5598], ["Ga", 0.3341, 0.9991, 0.559], ["Ga", 0.1653, 0.1659, 0.5597], ["Ga", 0.3326, 0.4994, 0.5594], ["Ga", 0.5, 0.8335, 0.5602], ["Ga", 0.5015, 0.3331, 0.5595], ["Ga", 0.6659, 0.6666, 0.56], ["Ga", 0.8348, 0.0002, 0.5605], ["Ga", 0.6669, 0.1665, 0.5613], ["Ga", 0.8324, 0.4986, 0.5603], ["Ga", 0.9991, 0.8336, 0.5596], ["Ga", 0.0004, 0.3336, 0.5607], ["N", 0.0, 0.5, 0.5458], ["N", 0.1667, 0.8333, 0.5458], ["N", 0.0, 0.0, 0.5458], ["N", 0.1667, 0.3333, 0.5458], ["N", 0.3333, 0.6667, 0.5458], ["N", 0.3333, 0.1667, 0.5458], ["N", 0.5, 0.5, 0.5458], ["N", 0.6667, 0.8333, 0.5458], ["N", 0.5, 0.0, 0.5458], ["N", 0.6667, 0.3333, 0.5458], ["N", 0.8333, 0.6667, 0.5458], ["N", 0.8333, 0.1667, 0.5458], ["Ga", 0.0, 0.5, 0.5028], ["Ga", 0.1667, 0.8333, 0.5028], ["Ga", 0.0, 0.0, 0.5028], ["Ga", 0.1667, 0.3333, 0.5028], ["Ga", 0.3333, 0.6667, 0.5028], ["Ga", 0.3333, 0.1667, 0.5028], ["Ga", 0.5, 0.5, 0.5028], ["Ga", 0.6667, 0.8333, 0.5028], ["Ga", 0.5, 0.0, 0.5028], ["Ga", 0.6667, 0.3333, 0.5028], ["Ga", 0.8333, 0.6667, 0.5028], ["Ga", 0.8333, 0.1667, 0.5028], ["N", 0.1667, 0.6667, 0.4887], ["N", 0.3333, 1.0, 0.4887], ["N", 0.1667, 0.1667, 0.4887], ["N", 0.3333, 0.5, 0.4887], ["N", 0.5, 0.8333, 0.4887], ["N", 0.5, 0.3333, 0.4887], ["N", 0.6667, 0.6667, 0.4887], ["N", 0.8333, 1.0, 0.4887], ["N", 0.6667, 0.1667, 0.4887], ["N", 0.8333, 0.5, 0.4887], ["N", 0.0, 0.8333, 0.4887], ["N", 1.0, 0.3333, 0.4887], ["Ga", 0.1667, 0.6667, 0.4457], ["Ga", 0.3333, 1.0, 0.4457], ["Ga", 0.1667, 0.1667, 0.4457], ["Ga", 0.3333, 0.5, 0.4457], ["Ga", 0.5, 0.8333, 0.4457], ["Ga", 0.5, 0.3333, 0.4457], ["Ga", 0.6667, 0.6667, 0.4457], ["Ga", 0.8333, 1.0, 0.4457], ["Ga", 0.6667, 0.1667, 0.4457], ["Ga", 0.8333, 0.5, 0.4457], ["Ga", 0.0, 0.8333, 0.4457], ["Ga", 1.0, 0.3333, 0.4457], ["N", 0.0, 0.5, 0.4316], ["N", 0.1667, 0.8333, 0.4316], ["N", 0.0, 0.0, 0.4316], ["N", 0.1667, 0.3333, 0.4316], ["N", 0.3333, 0.6667, 0.4316], ["N", 0.3333, 0.1667, 0.4316], ["N", 0.5, 0.5, 0.4316], ["N", 0.6667, 0.8333, 0.4316], ["N", 0.5, 0.0, 0.4316], ["N", 0.6667, 0.3333, 0.4316], ["N", 0.8333, 0.6667, 0.4316], ["N", 0.8333, 0.1667, 0.4316], ["Ga", 0.0, 0.5, 0.3885], ["Ga", 0.1667, 0.8333, 0.3885], ["Ga", 0.0, 0.0, 0.3885], ["Ga", 0.1667, 0.3333, 0.3885], ["Ga", 0.3333, 0.6667, 0.3885], ["Ga", 0.3333, 0.1667, 0.3885], ["Ga", 0.5, 0.5, 0.3885], ["Ga", 0.6667, 0.8333, 0.3885], ["Ga", 0.5, 0.0, 0.3885], ["Ga", 0.6667, 0.3333, 0.3885], ["Ga", 0.8333, 0.6667, 0.3885], ["Ga", 0.8333, 0.1667, 0.3885], ["N", 0.1667, 0.6667, 0.3745], ["N", 0.3333, 1.0, 0.3745], ["N", 0.1667, 0.1667, 0.3745], ["N", 0.3333, 0.5, 0.3745], ["N", 0.5, 0.8333, 0.3745], ["N", 0.5, 0.3333, 0.3745], ["N", 0.6667, 0.6667, 0.3745], ["N", 0.8333, 1.0, 0.3745], ["N", 0.6667, 0.1667, 0.3745], ["N", 0.8333, 0.5, 0.3745], ["N", 0.0, 0.8333, 0.3745], ["N", 1.0, 0.3333, 0.3745], ["H", 0.3333, 1.0, 0.352], ["H", 0.1667, 0.1667, 0.352], ["H", 0.3333, 0.5, 0.352], ["H", 0.5, 0.8333, 0.352], ["H", 0.6667, 0.6667, 0.352], ["H", 0.6667, 0.1667, 0.352], ["H", 0.8333, 0.5, 0.352], ["H", 0.0, 0.8333, 0.352], ["H", 1.0, 0.3333, 0.352], ["Ga", 0.0059, 0.4991, 0.9998], ["Ga", 0.1684, 0.8372, 0.9981], ["Ga", 0.0002, 0.0088, 0.002], ["Ga", 0.1778, 0.3382, 0.001], ["Ga", 0.3363, 0.6697, 0.998], ["Ga", 0.3344, 0.1658, 0.9982], ["Ga", 0.5055, 0.5096, 0.9968], ["Ga", 0.6728, 0.8364, 0.0002], ["Ga", 0.5014, 0.0023, 0.999], ["Ga", 0.6689, 0.3375, 0.008], ["Ga", 0.8385, 0.6676, 0.999], ["Ga", 0.8306, 0.1652, 0.0037], ["N", 0.1689, 0.6702, 0.013], ["N", 0.3351, 0.0009, 0.0138], ["N", 0.1738, 0.1698, 0.0146], ["N", 0.3414, 0.5079, 0.0141], ["N", 0.5038, 0.8368, 0.0127], ["N", 0.5002, 0.3378, 0.0122], ["N", 0.6721, 0.6681, 0.0137], ["N", 0.8333, 0.0012, 0.0168], ["N", 0.6638, 0.1682, 0.0155], ["N", 0.8391, 0.5015, 0.0147], ["N", 0.002, 0.8379, 0.013], ["N", 0.0041, 0.3318, 0.0144], ["Ga", 0.1679, 0.6679, 0.0563], ["Ga", 0.3332, 0.9999, 0.0565], ["Ga", 0.1678, 0.1672, 0.0572], ["Ga", 0.335, 0.5019, 0.0567], ["Ga", 0.5004, 0.8334, 0.0562], ["Ga", 0.4973, 0.3341, 0.057], ["Ga", 0.6672, 0.6666, 0.0564], ["Ga", 0.8331, 0.999, 0.0584], ["Ga", 0.6656, 0.1648, 0.0585], ["Ga", 0.8362, 0.5024, 0.058], ["Ga", 0.0006, 0.8339, 0.0564], ["Ga", 0.0014, 0.3336, 0.0573], ["N", 0.0, 0.5, 0.0712], ["N", 0.1667, 0.8333, 0.0712], ["N", 0.0, 0.0, 0.0712], ["N", 0.1667, 0.3333, 0.0712], ["N", 0.3333, 0.6667, 0.0712], ["N", 0.3333, 0.1667, 0.0712], ["N", 0.5, 0.5, 0.0712], ["N", 0.6667, 0.8333, 0.0712], ["N", 0.5, 0.0, 0.0712], ["N", 0.6667, 0.3333, 0.0712], ["N", 0.8333, 0.6667, 0.0712], ["N", 0.8333, 0.1667, 0.0712], ["Ga", 0.0, 0.5, 0.1142], ["Ga", 0.1667, 0.8333, 0.1142], ["Ga", 0.0, 0.0, 0.1142], ["Ga", 0.1667, 0.3333, 0.1142], ["Ga", 0.3333, 0.6667, 0.1142], ["Ga", 0.3333, 0.1667, 0.1142], ["Ga", 0.5, 0.5, 0.1142], ["Ga", 0.6667, 0.8333, 0.1142], ["Ga", 0.5, 0.0, 0.1142], ["Ga", 0.6667, 0.3333, 0.1142], ["Ga", 0.8333, 0.6667, 0.1142], ["Ga", 0.8333, 0.1667, 0.1142], ["N", 0.1667, 0.6667, 0.1283], ["N", 0.3333, 1.0, 0.1283], ["N", 0.1667, 0.1667, 0.1283], ["N", 0.3333, 0.5, 0.1283], ["N", 0.5, 0.8333, 0.1283], ["N", 0.5, 0.3333, 0.1283], ["N", 0.6667, 0.6667, 0.1283], ["N", 0.8333, 1.0, 0.1283], ["N", 0.6667, 0.1667, 0.1283], ["N", 0.8333, 0.5, 0.1283], ["N", 0.0, 0.8333, 0.1283], ["N", 1.0, 0.3333, 0.1283], ["Ga", 0.1667, 0.6667, 0.1713], ["Ga", 0.3333, 1.0, 0.1713], ["Ga", 0.1667, 0.1667, 0.1713], ["Ga", 0.3333, 0.5, 0.1713], ["Ga", 0.5, 0.8333, 0.1713], ["Ga", 0.5, 0.3333, 0.1713], ["Ga", 0.6667, 0.6667, 0.1713], ["Ga", 0.8333, 1.0, 0.1713], ["Ga", 0.6667, 0.1667, 0.1713], ["Ga", 0.8333, 0.5, 0.1713], ["Ga", 0.0, 0.8333, 0.1713], ["Ga", 1.0, 0.3333, 0.1713], ["N", 0.0, 0.5, 0.1854], ["N", 0.1667, 0.8333, 0.1854], ["N", 0.0, 0.0, 0.1854], ["N", 0.1667, 0.3333, 0.1854], ["N", 0.3333, 0.6667, 0.1854], ["N", 0.3333, 0.1667, 0.1854], ["N", 0.5, 0.5, 0.1854], ["N", 0.6667, 0.8333, 0.1854], ["N", 0.5, 0.0, 0.1854], ["N", 0.6667, 0.3333, 0.1854], ["N", 0.8333, 0.6667, 0.1854], ["N", 0.8333, 0.1667, 0.1854], ["Ga", 0.0, 0.5, 0.2284], ["Ga", 0.1667, 0.8333, 0.2284], ["Ga", 0.0, 0.0, 0.2284], ["Ga", 0.1667, 0.3333, 0.2284], ["Ga", 0.3333, 0.6667, 0.2284], ["Ga", 0.3333, 0.1667, 0.2284], ["Ga", 0.5, 0.5, 0.2284], ["Ga", 0.6667, 0.8333, 0.2284], ["Ga", 0.5, 0.0, 0.2284], ["Ga", 0.6667, 0.3333, 0.2284], ["Ga", 0.8333, 0.6667, 0.2284], ["Ga", 0.8333, 0.1667, 0.2284], ["N", 0.1667, 0.6667, 0.2425], ["N", 0.3333, 1.0, 0.2425], ["N", 0.1667, 0.1667, 0.2425], ["N", 0.3333, 0.5, 0.2425], ["N", 0.5, 0.8333, 0.2425], ["N", 0.5, 0.3333, 0.2425], ["N", 0.6667, 0.6667, 0.2425], ["N", 0.8333, 1.0, 0.2425], ["N", 0.6667, 0.1667, 0.2425], ["N", 0.8333, 0.5, 0.2425], ["N", 0.0, 0.8333, 0.2425], ["N", 1.0, 0.3333, 0.2425], ["H", 0.3333, 1.0, 0.265], ["H", 0.1667, 0.1667, 0.265], ["H", 0.3333, 0.5, 0.265], ["H", 0.5, 0.8333, 0.265], ["H", 0.6667, 0.6667, 0.265], ["H", 0.6667, 0.1667, 0.265], ["H", 0.8333, 0.5, 0.265], ["H", 0.0, 0.8333, 0.265], ["H", 1.0, 0.3333, 0.265], ["O", 0.3329, 0.4368, 0.7372], ["Y", 0.4734, 0.1468, 0.6866], ["Y", 0.9584, 0.7441, 0.8717], ["O", 0.2048, 0.0466, 0.8065], ["O", 0.2006, 0.3543, 0.9611], ["Y", 0.9355, 0.3132, 0.8639], ["Be", 0.0399, 0.24, 0.6753], ["O", 0.9516, 0.5318, 0.8551], ["O", 0.4964, 0.0209, 0.9583], ["O", 0.9913, 0.0508, 0.9624], ["Be", 0.4794, 0.7043, 0.8767], ["Y", 0.4288, 0.2477, 0.803], ["Y", 0.8596, 0.3388, 0.6956], ["O", 0.9951, 0.6085, 0.7824], ["O", 0.3511, 0.6978, 0.8913], ["Be", 0.6689, 0.8053, 0.687], ["Be", 0.0397, 0.217, 0.7386], ["O", 0.6941, 0.8768, 0.6564], ["Be", 0.7964, 0.7886, 0.8134], ["O", 0.2301, 0.6269, 0.7148], ["Y", 0.3045, 0.4911, 0.8089], ["O", 0.4502, 0.4435, 0.654], ["O", 0.9897, 0.1424, 0.8509], ["O", 0.4668, 0.9838, 0.6587], ["O", 0.1403, 0.1545, 0.7361], ["O", 0.883, 0.1621, 0.6607], ["O", 0.6854, 0.369, 0.7731], ["O", 0.9742, 0.5052, 0.6582], ["O", 0.6395, 0.7616, 0.7974], ["O", 0.9076, 0.3989, 0.742], ["Be", 0.466, 0.4636, 0.7523], ["Y", 0.7559, 0.2094, 0.7686], ["O", 0.8139, 0.6449, 0.6559], ["O", 0.5184, 0.8936, 0.8235], ["O", 0.6107, 0.492, 0.7359], ["O", 0.4896, 0.4864, 0.7869], ["Y", 0.7123, 0.6972, 0.9321], ["Y", 0.0625, 0.1525, 0.8031], ["O", 0.1336, 0.8232, 0.8373], ["Be", 0.4149, 0.0869, 0.9438], ["Be", 0.3055, 0.2732, 0.7308], ["O", 0.9181, 0.8058, 0.7439], ["O", 0.6053, 0.375, 0.8369], ["O", 0.4155, 0.4383, 0.891], ["Be", 0.5454, 0.7734, 0.8219], ["O", 0.3325, 0.1477, 0.9576], ["Y", 0.215, 0.2773, 0.8716], ["O", 0.9081, 0.1246, 0.76], ["O", 0.7996, 0.7712, 0.8474], ["O", 0.3745, 0.0684, 0.8516], ["Be", 0.3265, 0.2887, 0.6658], ["Y", 0.7749, 0.8996, 0.7576], ["O", 0.2176, 0.0963, 0.8924], ["Be", 0.8331, 0.0093, 0.9518], ["Y", 0.1145, 0.9959, 0.9336], ["Y", 0.2888, 0.7928, 0.6815], ["Y", 0.9151, 0.5426, 0.9259], ["O", 0.3363, 0.6752, 0.9573], ["Be", 0.2366, 0.983, 0.8336], ["O", 0.1054, 0.7077, 0.901], ["Be", 0.5719, 0.351, 0.7516], ["O", 0.3286, 0.6536, 0.6563], ["O", 0.8425, 0.6398, 0.9592], ["Be", 0.5744, 0.024, 0.7271], ["Y", 0.3274, 0.5153, 0.693], ["O", 0.3817, 0.2963, 0.6982], ["Be", 0.628, 0.6147, 0.7925], ["Y", 0.0207, 0.9663, 0.7105], ["Y", 0.587, 0.1032, 0.8379], ["Y", 0.0531, 0.8338, 0.7876], ["Y", 0.3029, 0.8058, 0.9278], ["O", 0.2198, 0.9732, 0.7008], ["O", 0.9107, 0.9251, 0.7976], ["O", 0.8401, 0.324, 0.911], ["Y", 0.8149, 0.4691, 0.8157], ["O", 0.7115, 0.0885, 0.8733], ["O", 0.1697, 0.8517, 0.9573], ["O", 0.1551, 0.4529, 0.8457], ["O", 0.8053, 0.2627, 0.8186], ["Y", 0.1902, 0.6566, 0.8555], ["O", 0.4192, 0.9525, 0.7197], ["Be", 0.8092, 0.0065, 0.6726], ["O", 0.5205, 0.1069, 0.7927], ["O", 0.7779, 0.6439, 0.7969], ["Y", 0.3399, 0.5068, 0.9292], ["O", 0.6158, 0.7486, 0.8936], ["O", 0.2269, 0.8831, 0.7589], ["O", 0.4143, 0.2581, 0.7537], ["O", 0.1236, 0.3568, 0.7807], ["O", 0.034, 0.9982, 0.661], ["O", 0.7977, 0.1347, 0.9642], ["O", 0.6179, 0.9693, 0.7538], ["O", 0.8459, 0.0601, 0.9184], ["Y", 0.6259, 0.508, 0.6859], ["Y", 0.8171, 0.9541, 0.8763], ["Be", 0.8986, 0.5832, 0.6696], ["O", 0.4774, 0.6492, 0.844], ["Y", 0.8376, 0.5684, 0.7476], ["O", 0.1824, 0.312, 0.6591], ["O", 0.9288, 0.8673, 0.9057], ["O", 0.2903, 0.6679, 0.7916], ["O", 0.7164, 0.8589, 0.9609], ["O", 0.31, 0.1417, 0.6534], ["Y", 0.4171, 0.8879, 0.7787], ["Be", 0.1794, 0.9877, 0.6643], ["Be", 0.3429, 0.0787, 0.8846], ["O", 0.2795, 0.2949, 0.8259], ["O", 0.0293, 0.2803, 0.7071], ["O", 0.7981, 0.9362, 0.7041], ["O", 0.5205, 0.5401, 0.9568], ["O", 0.5628, 0.6644, 0.6973], ["O", 0.7658, 0.5784, 0.897], ["Be", 0.2811, 0.9473, 0.7297], ["O", 0.0002, 0.4722, 0.9602], ["O", 0.4201, 0.0486, 0.9103], ["Y", 0.9984, 0.2841, 0.9409], ["O", 0.6607, 0.1766, 0.7173], ["Y", 0.1285, 0.5338, 0.7573], ["Y", 0.5997, 0.5394, 0.8647], ["Y", 0.6764, 0.112, 0.9203], ["O", 0.6486, 0.3198, 0.6615], ["O", 0.1562, 0.8407, 0.6537], ["O", 0.1209, 0.3603, 0.9021], ["O", 0.8399, 0.5333, 0.7008]]}, "structure_after_r2scan": {"lattice_angstrom": [[9.567, 5.524, 0.0], [-9.567, 5.524, 0.0], [0.0, 0.0, 45.475]], "sites_fractional": [["Ga", 0.9971, 0.5007, 0.618], ["Ga", 0.163, 0.83, 0.6141], ["Ga", 0.0032, 0.9971, 0.6197], ["Ga", 0.1692, 0.3312, 0.6174], ["Ga", 0.3325, 0.6628, 0.6167], ["Ga", 0.3319, 0.1608, 0.6133], ["Ga", 0.4928, 0.4927, 0.6155], ["Ga", 0.6662, 0.8356, 0.617], ["Ga", 0.4955, 0.9956, 0.6188], ["Ga", 0.6643, 0.3307, 0.6202], ["Ga", 0.8287, 0.6643, 0.6159], ["Ga", 0.8392, 0.1657, 0.6185], ["N", 0.1645, 0.6628, 0.6027], ["N", 0.3333, 0.9957, 0.6012], ["N", 0.1637, 0.1638, 0.6025], ["N", 0.3293, 0.4965, 0.6019], ["N", 0.499, 0.8325, 0.6032], ["N", 0.5013, 0.3291, 0.6023], ["N", 0.6603, 0.665, 0.6035], ["N", 0.8385, 0.0005, 0.6038], ["N", 0.669, 0.1641, 0.6058], ["N", 0.8284, 0.4951, 0.603], ["N", 0.995, 0.8314, 0.6023], ["N", 0.0019, 0.3342, 0.6047], ["Ga", 0.1662, 0.6656, 0.5599], ["Ga", 0.3341, 0.9993, 0.5591], ["Ga", 0.1652, 0.166, 0.5599], ["Ga", 0.3324, 0.4995, 0.5596], ["Ga", 0.4998, 0.8337, 0.5603], ["Ga", 0.5014, 0.3331, 0.5597], ["Ga", 0.6658, 0.6668, 0.5602], ["Ga", 0.835, 0.0005, 0.5606], ["Ga", 0.6669, 0.1666, 0.5614], ["Ga", 0.8323, 0.4987, 0.5603], ["Ga", 0.999, 0.8339, 0.5598], ["Ga", 0.0004, 0.3338, 0.5608], ["N", 0.0, 0.5, 0.5458], ["N", 0.1667, 0.8333, 0.5458], ["N", 0.0, 0.0, 0.5458], ["N", 0.1667, 0.3333, 0.5458], ["N", 0.3333, 0.6667, 0.5458], ["N", 0.3333, 0.1667, 0.5458], ["N", 0.5, 0.5, 0.5458], ["N", 0.6667, 0.8333, 0.5458], ["N", 0.5, 0.0, 0.5458], ["N", 0.6667, 0.3333, 0.5458], ["N", 0.8333, 0.6667, 0.5458], ["N", 0.8333, 0.1667, 0.5458], ["Ga", 0.0, 0.5, 0.5028], ["Ga", 0.1667, 0.8333, 0.5028], ["Ga", 0.0, 0.0, 0.5028], ["Ga", 0.1667, 0.3333, 0.5028], ["Ga", 0.3333, 0.6667, 0.5028], ["Ga", 0.3333, 0.1667, 0.5028], ["Ga", 0.5, 0.5, 0.5028], ["Ga", 0.6667, 0.8333, 0.5028], ["Ga", 0.5, 0.0, 0.5028], ["Ga", 0.6667, 0.3333, 0.5028], ["Ga", 0.8333, 0.6667, 0.5028], ["Ga", 0.8333, 0.1667, 0.5028], ["N", 0.1667, 0.6667, 0.4887], ["N", 0.3333, 1.0, 0.4887], ["N", 0.1667, 0.1667, 0.4887], ["N", 0.3333, 0.5, 0.4887], ["N", 0.5, 0.8333, 0.4887], ["N", 0.5, 0.3333, 0.4887], ["N", 0.6667, 0.6667, 0.4887], ["N", 0.8333, 1.0, 0.4887], ["N", 0.6667, 0.1667, 0.4887], ["N", 0.8333, 0.5, 0.4887], ["N", 0.0, 0.8333, 0.4887], ["N", 1.0, 0.3333, 0.4887], ["Ga", 0.1667, 0.6667, 0.4457], ["Ga", 0.3333, 1.0, 0.4457], ["Ga", 0.1667, 0.1667, 0.4457], ["Ga", 0.3333, 0.5, 0.4457], ["Ga", 0.5, 0.8333, 0.4457], ["Ga", 0.5, 0.3333, 0.4457], ["Ga", 0.6667, 0.6667, 0.4457], ["Ga", 0.8333, 1.0, 0.4457], ["Ga", 0.6667, 0.1667, 0.4457], ["Ga", 0.8333, 0.5, 0.4457], ["Ga", 0.0, 0.8333, 0.4457], ["Ga", 1.0, 0.3333, 0.4457], ["N", 0.0, 0.5, 0.4316], ["N", 0.1667, 0.8333, 0.4316], ["N", 0.0, 0.0, 0.4316], ["N", 0.1667, 0.3333, 0.4316], ["N", 0.3333, 0.6667, 0.4316], ["N", 0.3333, 0.1667, 0.4316], ["N", 0.5, 0.5, 0.4316], ["N", 0.6667, 0.8333, 0.4316], ["N", 0.5, 0.0, 0.4316], ["N", 0.6667, 0.3333, 0.4316], ["N", 0.8333, 0.6667, 0.4316], ["N", 0.8333, 0.1667, 0.4316], ["Ga", 0.0, 0.5, 0.3885], ["Ga", 0.1667, 0.8333, 0.3885], ["Ga", 0.0, 0.0, 0.3885], ["Ga", 0.1667, 0.3333, 0.3885], ["Ga", 0.3333, 0.6667, 0.3885], ["Ga", 0.3333, 0.1667, 0.3885], ["Ga", 0.5, 0.5, 0.3885], ["Ga", 0.6667, 0.8333, 0.3885], ["Ga", 0.5, 0.0, 0.3885], ["Ga", 0.6667, 0.3333, 0.3885], ["Ga", 0.8333, 0.6667, 0.3885], ["Ga", 0.8333, 0.1667, 0.3885], ["N", 0.1667, 0.6667, 0.3745], ["N", 0.3333, 1.0, 0.3745], ["N", 0.1667, 0.1667, 0.3745], ["N", 0.3333, 0.5, 0.3745], ["N", 0.5, 0.8333, 0.3745], ["N", 0.5, 0.3333, 0.3745], ["N", 0.6667, 0.6667, 0.3745], ["N", 0.8333, 1.0, 0.3745], ["N", 0.6667, 0.1667, 0.3745], ["N", 0.8333, 0.5, 0.3745], ["N", 0.0, 0.8333, 0.3745], ["N", 1.0, 0.3333, 0.3745], ["H", 0.3333, 1.0, 0.352], ["H", 0.1667, 0.1667, 0.352], ["H", 0.3333, 0.5, 0.352], ["H", 0.5, 0.8333, 0.352], ["H", 0.6667, 0.6667, 0.352], ["H", 0.6667, 0.1667, 0.352], ["H", 0.8333, 0.5, 0.352], ["H", 0.0, 0.8333, 0.352], ["H", 1.0, 0.3333, 0.352], ["Ga", 0.0038, 0.4992, 0.9996], ["Ga", 0.168, 0.837, 0.9985], ["Ga", 0.9986, 0.0074, 0.0013], ["Ga", 0.1749, 0.3375, 0.0006], ["Ga", 0.3342, 0.6696, 0.9969], ["Ga", 0.3309, 0.1644, 0.9976], ["Ga", 0.5037, 0.509, 0.9967], ["Ga", 0.6703, 0.837, 0.9999], ["Ga", 0.4998, 0.0035, 0.9988], ["Ga", 0.6672, 0.3371, 0.0079], ["Ga", 0.8362, 0.6682, 0.9989], ["Ga", 0.8295, 0.1652, 0.0036], ["N", 0.1679, 0.6693, 0.0129], ["N", 0.3344, 0.0019, 0.014], ["N", 0.171, 0.1694, 0.0143], ["N", 0.3392, 0.5076, 0.0136], ["N", 0.5012, 0.8368, 0.0124], ["N", 0.4981, 0.337, 0.0121], ["N", 0.67, 0.6687, 0.0135], ["N", 0.8321, 0.0009, 0.0165], ["N", 0.6632, 0.1684, 0.0155], ["N", 0.8374, 0.5022, 0.0145], ["N", 0.0008, 0.8374, 0.0131], ["N", 0.0026, 0.3324, 0.0144], ["Ga", 0.168, 0.6678, 0.0561], ["Ga", 0.3332, 0.0001, 0.0565], ["Ga", 0.1673, 0.167, 0.0569], ["Ga", 0.3347, 0.5021, 0.0563], ["Ga", 0.4997, 0.8333, 0.0559], ["Ga", 0.4966, 0.3339, 0.0568], ["Ga", 0.667, 0.6669, 0.0563], ["Ga", 0.8331, 0.999, 0.0582], ["Ga", 0.6654, 0.1648, 0.0584], ["Ga", 0.8362, 0.5026, 0.0578], ["Ga", 0.0005, 0.834, 0.0563], ["Ga", 0.0012, 0.3337, 0.0571], ["N", 0.0, 0.5, 0.0712], ["N", 0.1667, 0.8333, 0.0712], ["N", 0.0, 0.0, 0.0712], ["N", 0.1667, 0.3333, 0.0712], ["N", 0.3333, 0.6667, 0.0712], ["N", 0.3333, 0.1667, 0.0712], ["N", 0.5, 0.5, 0.0712], ["N", 0.6667, 0.8333, 0.0712], ["N", 0.5, 0.0, 0.0712], ["N", 0.6667, 0.3333, 0.0712], ["N", 0.8333, 0.6667, 0.0712], ["N", 0.8333, 0.1667, 0.0712], ["Ga", 0.0, 0.5, 0.1142], ["Ga", 0.1667, 0.8333, 0.1142], ["Ga", 0.0, 0.0, 0.1142], ["Ga", 0.1667, 0.3333, 0.1142], ["Ga", 0.3333, 0.6667, 0.1142], ["Ga", 0.3333, 0.1667, 0.1142], ["Ga", 0.5, 0.5, 0.1142], ["Ga", 0.6667, 0.8333, 0.1142], ["Ga", 0.5, 0.0, 0.1142], ["Ga", 0.6667, 0.3333, 0.1142], ["Ga", 0.8333, 0.6667, 0.1142], ["Ga", 0.8333, 0.1667, 0.1142], ["N", 0.1667, 0.6667, 0.1283], ["N", 0.3333, 1.0, 0.1283], ["N", 0.1667, 0.1667, 0.1283], ["N", 0.3333, 0.5, 0.1283], ["N", 0.5, 0.8333, 0.1283], ["N", 0.5, 0.3333, 0.1283], ["N", 0.6667, 0.6667, 0.1283], ["N", 0.8333, 1.0, 0.1283], ["N", 0.6667, 0.1667, 0.1283], ["N", 0.8333, 0.5, 0.1283], ["N", 0.0, 0.8333, 0.1283], ["N", 1.0, 0.3333, 0.1283], ["Ga", 0.1667, 0.6667, 0.1713], ["Ga", 0.3333, 1.0, 0.1713], ["Ga", 0.1667, 0.1667, 0.1713], ["Ga", 0.3333, 0.5, 0.1713], ["Ga", 0.5, 0.8333, 0.1713], ["Ga", 0.5, 0.3333, 0.1713], ["Ga", 0.6667, 0.6667, 0.1713], ["Ga", 0.8333, 1.0, 0.1713], ["Ga", 0.6667, 0.1667, 0.1713], ["Ga", 0.8333, 0.5, 0.1713], ["Ga", 0.0, 0.8333, 0.1713], ["Ga", 1.0, 0.3333, 0.1713], ["N", 0.0, 0.5, 0.1854], ["N", 0.1667, 0.8333, 0.1854], ["N", 0.0, 0.0, 0.1854], ["N", 0.1667, 0.3333, 0.1854], ["N", 0.3333, 0.6667, 0.1854], ["N", 0.3333, 0.1667, 0.1854], ["N", 0.5, 0.5, 0.1854], ["N", 0.6667, 0.8333, 0.1854], ["N", 0.5, 0.0, 0.1854], ["N", 0.6667, 0.3333, 0.1854], ["N", 0.8333, 0.6667, 0.1854], ["N", 0.8333, 0.1667, 0.1854], ["Ga", 0.0, 0.5, 0.2284], ["Ga", 0.1667, 0.8333, 0.2284], ["Ga", 0.0, 0.0, 0.2284], ["Ga", 0.1667, 0.3333, 0.2284], ["Ga", 0.3333, 0.6667, 0.2284], ["Ga", 0.3333, 0.1667, 0.2284], ["Ga", 0.5, 0.5, 0.2284], ["Ga", 0.6667, 0.8333, 0.2284], ["Ga", 0.5, 0.0, 0.2284], ["Ga", 0.6667, 0.3333, 0.2284], ["Ga", 0.8333, 0.6667, 0.2284], ["Ga", 0.8333, 0.1667, 0.2284], ["N", 0.1667, 0.6667, 0.2425], ["N", 0.3333, 1.0, 0.2425], ["N", 0.1667, 0.1667, 0.2425], ["N", 0.3333, 0.5, 0.2425], ["N", 0.5, 0.8333, 0.2425], ["N", 0.5, 0.3333, 0.2425], ["N", 0.6667, 0.6667, 0.2425], ["N", 0.8333, 1.0, 0.2425], ["N", 0.6667, 0.1667, 0.2425], ["N", 0.8333, 0.5, 0.2425], ["N", 0.0, 0.8333, 0.2425], ["N", 1.0, 0.3333, 0.2425], ["H", 0.3333, 1.0, 0.265], ["H", 0.1667, 0.1667, 0.265], ["H", 0.3333, 0.5, 0.265], ["H", 0.5, 0.8333, 0.265], ["H", 0.6667, 0.6667, 0.265], ["H", 0.6667, 0.1667, 0.265], ["H", 0.8333, 0.5, 0.265], ["H", 0.0, 0.8333, 0.265], ["H", 1.0, 0.3333, 0.265], ["O", 0.3387, 0.4433, 0.7382], ["Y", 0.4691, 0.149, 0.6869], ["Y", 0.9523, 0.7412, 0.8713], ["O", 0.1982, 0.0459, 0.8061], ["O", 0.1914, 0.3509, 0.9606], ["Y", 0.9302, 0.3138, 0.8637], ["Be", 0.0403, 0.2473, 0.6762], ["O", 0.9522, 0.5349, 0.8542], ["O", 0.4982, 0.0295, 0.9584], ["O", 0.9847, 0.0382, 0.9615], ["Be", 0.461, 0.6978, 0.8748], ["Y", 0.4238, 0.2452, 0.8031], ["Y", 0.8593, 0.341, 0.6962], ["O", 0.9893, 0.6096, 0.7832], ["O", 0.3309, 0.6981, 0.8864], ["Be", 0.668, 0.8096, 0.6871], ["Be", 0.0532, 0.2401, 0.7442], ["O", 0.6923, 0.8809, 0.6565], ["Be", 0.7892, 0.7861, 0.8134], ["O", 0.2333, 0.6329, 0.7156], ["Y", 0.298, 0.4823, 0.8052], ["O", 0.4499, 0.4445, 0.6543], ["O", 0.9782, 0.1369, 0.8506], ["O", 0.4658, 0.9875, 0.6588], ["O", 0.1436, 0.1627, 0.7395], ["O", 0.8829, 0.1669, 0.6612], ["O", 0.6851, 0.3692, 0.7735], ["O", 0.9733, 0.5053, 0.6583], ["O", 0.6293, 0.758, 0.7964], ["O", 0.9067, 0.4029, 0.7423], ["Be", 0.4668, 0.4552, 0.7526], ["Y", 0.755, 0.2103, 0.7688], ["O", 0.8128, 0.6443, 0.6557], ["O", 0.5135, 0.8912, 0.8235], ["O", 0.6114, 0.4894, 0.7355], ["O", 0.4889, 0.482, 0.7872], ["Y", 0.7048, 0.6991, 0.9311], ["Y", 0.0512, 0.1477, 0.8032], ["O", 0.1267, 0.8237, 0.8366], ["Be", 0.4013, 0.077, 0.9441], ["Be", 0.3036, 0.276, 0.7315], ["O", 0.9183, 0.8141, 0.7435], ["O", 0.5983, 0.3737, 0.8368], ["O", 0.4036, 0.4319, 0.8902], ["Be", 0.5361, 0.7679, 0.8213], ["O", 0.3221, 0.1432, 0.9574], ["Y", 0.2048, 0.2739, 0.8704], ["O", 0.9038, 0.123, 0.7614], ["O", 0.786, 0.7642, 0.8472], ["O", 0.3675, 0.0697, 0.8512], ["Be", 0.3232, 0.2901, 0.666], ["Y", 0.7701, 0.9001, 0.7575], ["O", 0.2018, 0.0881, 0.8909], ["Be", 0.8295, 0.008, 0.9515], ["Y", 0.1037, 0.9795, 0.9323], ["Y", 0.2893, 0.7958, 0.6814], ["Y", 0.9, 0.5386, 0.9262], ["O", 0.331, 0.672, 0.9561], ["Be", 0.2293, 0.9834, 0.8335], ["O", 0.0832, 0.7167, 0.9046], ["Be", 0.5746, 0.3482, 0.7512], ["O", 0.3279, 0.6548, 0.6567], ["O", 0.8347, 0.6429, 0.959], ["Be", 0.5715, 0.0289, 0.7274], ["Y", 0.328, 0.5177, 0.6938], ["O", 0.3742, 0.2963, 0.6986], ["Be", 0.6233, 0.6144, 0.7919], ["Y", 0.0222, 0.9849, 0.7116], ["Y", 0.5798, 0.1009, 0.8384], ["Y", 0.0484, 0.836, 0.7872], ["Y", 0.2874, 0.7955, 0.9254], ["O", 0.2132, 0.9742, 0.7015], ["O", 0.903, 0.9231, 0.7984], ["O", 0.831, 0.321, 0.9109], ["Y", 0.8071, 0.4683, 0.8157], ["O", 0.7007, 0.0845, 0.8738], ["O", 0.1733, 0.8521, 0.9582], ["O", 0.1416, 0.4399, 0.8414], ["O", 0.7979, 0.2615, 0.8191], ["Y", 0.1891, 0.653, 0.8463], ["O", 0.417, 0.9581, 0.7196], ["Be", 0.8062, 0.0111, 0.6729], ["O", 0.5129, 0.1035, 0.7927], ["O", 0.7734, 0.6458, 0.796], ["Y", 0.3353, 0.5001, 0.9293], ["O", 0.5941, 0.7379, 0.8932], ["O", 0.2214, 0.8733, 0.7586], ["O", 0.4167, 0.2627, 0.7536], ["O", 0.1158, 0.3525, 0.7748], ["O", 0.0325, 0.0, 0.6613], ["O", 0.7983, 0.135, 0.9642], ["O", 0.6141, 0.9714, 0.7537], ["O", 0.8387, 0.0582, 0.918], ["Y", 0.6272, 0.5109, 0.6856], ["Y", 0.806, 0.951, 0.8758], ["Be", 0.8989, 0.5845, 0.6696], ["O", 0.4627, 0.6409, 0.8423], ["Y", 0.8353, 0.5727, 0.7475], ["O", 0.1814, 0.315, 0.6594], ["O", 0.912, 0.8626, 0.9048], ["O", 0.2743, 0.6664, 0.7958], ["O", 0.7069, 0.8587, 0.9603], ["O", 0.3075, 0.1428, 0.6538], ["Y", 0.4144, 0.8882, 0.7788], ["Be", 0.1747, 0.9872, 0.6651], ["Be", 0.3285, 0.0712, 0.8842], ["O", 0.269, 0.2912, 0.8243], ["O", 0.0325, 0.284, 0.7083], ["O", 0.7948, 0.9413, 0.7043], ["O", 0.5154, 0.5364, 0.9566], ["O", 0.5645, 0.6674, 0.6975], ["O", 0.7551, 0.5748, 0.8966], ["Be", 0.2752, 0.9442, 0.7296], ["O", 0.9917, 0.4713, 0.96], ["O", 0.3973, 0.0336, 0.9104], ["Y", 0.9916, 0.2857, 0.9397], ["O", 0.6582, 0.1828, 0.7182], ["Y", 0.1228, 0.5437, 0.7569], ["Y", 0.5898, 0.5373, 0.8646], ["Y", 0.6693, 0.1085, 0.9208], ["O", 0.6464, 0.3215, 0.6617], ["O", 0.1565, 0.8428, 0.6539], ["O", 0.1118, 0.3592, 0.9005], ["O", 0.8427, 0.5377, 0.701]]}, "definitions": "The barrier for holes is the channel's valence edge less the insulator's, and that for electrons is the insulator's conduction edge less the channel's. By our own rule, the glass's valence edge passes over one filled level for every 20 anions, which in oxides usually puts it 0.2 to 0.7 eV under the highest, and with nitrogen can put it further. Its conduction edge passes over up to as many empty levels that are spread over fewer than ten atoms.", "run_times": ["r²SCAN and HSE06 on the channel's crystal (4 atoms): 11 s on 16 vCPUs (Intel Xeon).", "melt, quench and vibrations of the glass with PET-MAD, 6 runs (115 atoms): 3,031 to 3,134 s each on 4 vCPUs (AMD EPYC).", "r²SCAN relaxation of the glass in the DFT code, 6 runs (115 atoms): 94 to 575 s each on 16 vCPUs (AMD EPYC, Intel Xeon).", "levels of the glass in the DFT code, once with HSE06 and twice with dielectric-dependent PBE0, 6 runs (115 atoms): 187 to 398 s each on 16 vCPUs (AMD EPYC, Intel Xeon).", "melt and quench of the insulator on the channel with PET-MAD, 10 runs (292 atoms): 877 to 1,833 s each on 16 vCPUs (AMD EPYC, Intel Xeon).", "r²SCAN relaxation of the stack in the DFT code, 10 runs (382 atoms): 341 to 875 s each on 16 vCPUs (AMD EPYC, Intel Xeon)."]}